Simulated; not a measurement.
{"series": "Capture at the levels of Mn_i in silicon", "what_changes": "the charge", "about": "These values are gathered from the members' own records, and the series may have further members that aren't given here. A pair of members is compared in the methods that have both. The methods disagree on it if two put it in opposite orders, each by more than any stated margin, and it's otherwise too close to tell if one is within that margin. Signs are counted likewise. A percentage is null where the mean size is within the margin. Agreement between methods doesn't show that they're right.", "quantities": [{"quantity": "the level above the valence band, in eV", "methods_and_checks": ["DFT, in supercells of 120 to 224 sites, with the screened hybrid HSE06, r²SCAN with 1/ε∞ of exact exchange (DD-r²SCAN), the middle-range hybrid HISS and plain r²SCAN. Each has its own band edges and its own curves, along the line between the two charges' minima. A small v is a vacancy. HSE06's levels passed their lab check, missing 55 measured ones, mostly in Si, Ge and GaN, by 0.13 eV on average (10% of the gap), while HISS's and r²SCAN's failed it. HSE06's differences within a host missed by 0.14 eV, nearly their own mean size, its only three in oxides were about 0.4 eV too shallow, and no gate oxide or silicon nitride was checked."], "members": [{"member": "(+2/+1)", "note": "Its own record has further notes.", "HSE06": 0.39, "DD-r²SCAN": 0.3, "HISS": 0.61, "r²SCAN": 0.03}, {"member": "(+1/0)", "note": "Its own record has further notes.", "HSE06": 0.97, "DD-r²SCAN": 0.82, "HISS": 1.35, "r²SCAN": 0.47}], "agreement": {"margin": 0.03, "all methods": {"on_each_member's_sign": {"disagree": 0}, "on_each_pair's_order": {"disagree": 0}}, "DD-r²SCAN against HSE06": {"on_each_member's_sign": {"disagree": 0}, "on_each_pair's_order": {"disagree": 0}, "mean_difference": -0.12, "mean_absolute_difference_as_percent_of_the_mean_size": 17.6, "mean_absolute_difference_in_changes_between_members_as_percent_of_their_mean_size": 10.3}, "HISS against HSE06": {"on_each_member's_sign": {"disagree": 0}, "on_each_pair's_order": {"disagree": 0}, "mean_difference": 0.3, "mean_absolute_difference_as_percent_of_the_mean_size": 44.1, "mean_absolute_difference_in_changes_between_members_as_percent_of_their_mean_size": 27.6}, "r²SCAN against HSE06": {"on_each_member's_sign": {"disagree": 0}, "on_each_pair's_order": {"disagree": 0}, "mean_difference": -0.43, "mean_absolute_difference_as_percent_of_the_mean_size": 63.2, "mean_absolute_difference_in_changes_between_members_as_percent_of_their_mean_size": 24.1}}}, {"quantity": "the mean of the two charges' relaxation energies, in eV", "methods_and_checks": ["DFT, in supercells of 120 to 224 sites, with the screened hybrid HSE06, r²SCAN with 1/ε∞ of exact exchange (DD-r²SCAN), the middle-range hybrid HISS and plain r²SCAN. Each has its own band edges and its own curves, along the line between the two charges' minima. A small v is a vacancy. These missed their lab check: 20 in HSE06, mostly in GaN, were too large by 0.17 eV on average (53% of their mean), as an offset and not a factor, though changes within a host were good to 28%."], "members": [{"member": "(+2/+1)", "note": "Its own record has further notes.", "HSE06": 0.08, "DD-r²SCAN": 0.08, "HISS": 0.09, "r²SCAN": 0.06}, {"member": "(+1/0)", "note": "Its own record has further notes. HISS's rests on an extended curve.", "HSE06": 0.07, "DD-r²SCAN": 0.08, "HISS": 0.06, "r²SCAN": 0.07}], "agreement": {"margin": 0.03, "all methods": {"on_each_member's_sign": {"disagree": 0}, "on_each_pair's_order": {"agree": 0, "disagree": 0}}, "DD-r²SCAN against HSE06": {"on_each_member's_sign": {"disagree": 0}, "on_each_pair's_order": {"agree": 0, "disagree": 0}, "mean_difference": 0.005, "mean_absolute_difference_as_percent_of_the_mean_size": 6.7, "mean_absolute_difference_in_changes_between_members_as_percent_of_their_mean_size": null}, "HISS against HSE06": {"on_each_member's_sign": {"disagree": 0}, "on_each_pair's_order": {"agree": 0, "disagree": 0}, "mean_difference": 0.0, "mean_absolute_difference_as_percent_of_the_mean_size": 13.3, "mean_absolute_difference_in_changes_between_members_as_percent_of_their_mean_size": null}, "r²SCAN against HSE06": {"on_each_member's_sign": {"disagree": 0}, "on_each_pair's_order": {"agree": 0, "disagree": 0}, "mean_difference": -0.01, "mean_absolute_difference_as_percent_of_the_mean_size": 13.3, "mean_absolute_difference_in_changes_between_members_as_percent_of_their_mean_size": null}}}, {"quantity": "the classical barrier to capturing an electron, in eV, where the level is in the gap and the curves give one under 2.5", "methods_and_checks": ["DFT, in supercells of 120 to 224 sites, with the screened hybrid HSE06, r²SCAN with 1/ε∞ of exact exchange (DD-r²SCAN), the middle-range hybrid HISS and plain r²SCAN. Each has its own band edges and its own curves, along the line between the two charges' minima. A small v is a vacancy. These missed their lab check: half of 16 in HSE06 were 0.12 to 2.3 eV where the measured activation energy is under 0.09, so a high one doesn't show that the real capture is slow."], "members": [{"member": "(+2/+1)", "note": "Its own record has further notes. HSE06's, DD-r²SCAN's, HISS's and r²SCAN's rest on an extended curve."}, {"member": "(+1/0)", "note": "Its own record has further notes. HSE06's, DD-r²SCAN's, HISS's and r²SCAN's rest on an extended curve.", "HSE06": 0.05, "HISS": 0.0}]}, {"quantity": "the classical barrier to capturing a hole, in eV, where the level is in the gap and the curves give one under 2.5", "methods_and_checks": ["DFT, in supercells of 120 to 224 sites, with the screened hybrid HSE06, r²SCAN with 1/ε∞ of exact exchange (DD-r²SCAN), the middle-range hybrid HISS and plain r²SCAN. Each has its own band edges and its own curves, along the line between the two charges' minima. A small v is a vacancy. These missed their lab check: half of 16 in HSE06 were 0.12 to 2.3 eV where the measured activation energy is under 0.09, so a high one doesn't show that the real capture is slow."], "members": [{"member": "(+2/+1)", "note": "Its own record has further notes.", "r²SCAN": 0.01}, {"member": "(+1/0)", "note": "Its own record has further notes. HSE06's is over 2.5. DD-r²SCAN's and r²SCAN's rest on an extended curve."}]}]}